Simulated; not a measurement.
{"formula": "NiRh4Ge2", "space_group": "R-3m", "property": "plasma frequency and Fermi velocity", "method": {"name": "r²SCAN", "program": "The DFT code and BoltzTraP2 26.3.1", "known_error": "In our tests on 28 metals, its plasma frequencies missed the measured ones by 13% in the median and were mostly too high, most of all in the magnets Fe and FeSn, at 1.7 and 2.6 times the measured."}, "notes": ["BoltzTraP2 interpolated the bands from 213 irreducible k-points. The sums over the Fermi surface are at 300 K, without spin–orbit coupling. The plasma frequency is Drude's, unscreened. All electrons are taken to have one mean free path λ, which isn't calculated. Correlations that make electrons heavier are left out.", "These are the figures of the magnetic order that is given, and can change much with that order.", "The remaining notes are on the crystal's structure and ground state.", "r²SCAN can give a metal moments that are too large, or that the real one lacks, and can choose the wrong order."], "values": {"plasma_frequency_eV": 4.12, "rms_fermi_velocity_1e5_m_per_s": 4.42, "resistivity_times_mean_free_path_1e-16_ohm_m2": 15.8, "lowest_plasma_frequency_eV": 3.79, "highest_plasma_frequency_eV": 4.27, "resistivity_times_mean_free_path_along_best_axis_1e-16_ohm_m2": 14.3, "resistivity_times_mean_free_path_along_worst_axis_1e-16_ohm_m2": 19.8, "spin_polarisation_of_current_percent": 77}, "structure": {"cell": {"a": 4.116, "c": 20.219}, "sites": [["Ni", "3a", 0, 0, 0], ["Rh", "6c", 0, 0, 0.1244], ["Rh", "6c", 0, 0, 0.3735], ["Ge", "6c", 0, 0, 0.2463]], "relaxed_in": "r²SCAN", "starting_structure": "a calculated one from the Alexandria database"}, "ground_state": {"method": "r²SCAN", "program": "dft", "energy_above_hull_meV_per_atom": 5, "magnetic_order": "ferromagnetic"}, "notes_on_the_results": {"notes": ["The plasma frequency is 4.27 eV in the ab plane and 3.79 along c, with a root mean square of 4.12.", "The resistivity times λ is 14.3 × 10⁻¹⁶ Ω m² in the ab plane and 19.8 along c, with a harmonic mean of 15.8.", "The mean plasma frequency is 3.87 eV for the majority spin and 1.41 eV for the minority spin, which add in squares. In these sums the two spins have 0.21 and 0.26 states per eV and atom, with root-mean-square velocities of 6.27 and 2.02 × 10⁵ m/s. With one relaxation time, the current's spin polarisation is 77%, in favour of the majority spin."]}, "run_times": {"this_property": ["r²SCAN single point with band energies, 3 runs (7 atoms, 1,600 k-points, spin-polarised): from 17 s (bands at 98 k-points) to 29 s (bands at 320 k-points) on 16 vCPUs (AMD EPYC), summing to 73 s.", "BoltzTraP2, band interpolation and Boltzmann transport, 2 runs (7 atoms, 11 bands): 19 s (213 irreducible k-points) and 22 s (98 irreducible k-points) on 4 vCPUs (AMD EPYC).", "Together these used 22 vCPU-minutes."]}}